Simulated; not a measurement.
{"formula": "CoB", "space_group": "Pnma", "property": "relaxed structure and ground state", "method": {"name": "PBE+D3", "program": "dft", "in_general": "The crystal is relaxed with density functional theory in a plane-wave PAW code, using PBE+D3, with spin. That is PBE, a GGA functional, with the D3(BJ) correction for dispersion forces. DFT starts from a learned potential's guess (PET-MAD or PET-OMat) where that lies near the starting structure, and from the starting structure too where the guess goes far. A few collinear magnetic orders are tried wherever a moment survives, and the relaxation keeps the starting symmetry unless such an order lowers it. All this is at 0 K, for perfectly ordered crystals, without zero-point energy, spin–orbit coupling or a Hubbard U."}, "structure": {"cell": {"a": 5.106, "b": 3.04, "c": 3.888}, "sites": [["Co", "4c", 0.1766, 0.25, 0.1276], ["B", "4c", 0.0323, 0.25, 0.6248]], "relaxed_in": "PBE+D3", "starting_structure": "a measured one from the Crystallography Open Database", "before_relaxation": {"space_group": "Pnma", "cell": {"a": 5.243, "b": 3.037, "c": 3.948}, "sites": [["Co", "4c", 0.18, 0.25, 0.125], ["B", "4c", 0.037, 0.25, 0.64]]}}, "values": {"volume_Å3_per_atom": 7.54, "density_g_per_cm3": 7.68, "formation_energy_eV_per_atom": -0.452, "band_gap_eV": 0.0, "magnetic_order": "none"}, "measured": ["Measured at an unlisted temperature: a = 5.243 Å, b = 3.037 Å and c = 3.948 Å (Wyckoff, Crystal Structures, volume 1, 1963; COD 9008945). The relaxed volume is 4.0% smaller. In the measured cell, the relaxed fractional coordinates put every atom within 0.07 Å of its measured place. One B atom's 2 nearest B in the measured crystal lie at a mean of 1.92 Å, and in the relaxed one the same atoms lie at a mean of 1.83 Å. Either the calculation or the measurement may be at fault, since published coordinates are often much less sure than the cell."], "notes_on_the_results": {"notes": ["Relaxed CoB: space group Pnma, 8 atoms in the primitive cell, 7.54 Å³ per atom, 7.68 g/cm³", "Neighbours: Co has 7 B at 2.06 to 2.13 Å and 8 Co (2 at 2.56, 4 at 2.58 and 2 at 2.72 Å). B has 2 B at 1.83 Å (112° apart) and 7 Co at 2.06 to 2.13 Å.", "Formation energy: −0.452 eV per atom, from ferromagnetic hcp Co (space group P6_3/mmc) and α-rhombohedral B (space group R-3m).", "Magnetism: no moments. No lower state came from starting with parallel or opposed spins.", "Band gap (PBE+D3): none, as the valence and conduction bands overlap, by at least 0.15 eV. The density of states at the Fermi level, averaged over about 0.1 eV, is 0.12 per eV per atom."]}, "run_times": {"this_calculation": ["PBE+D3 single point, 9 runs (8 atoms): from 5 s (160 k-points, spin-polarised) to 12 s (1,386 k-points) on 4 vCPUs (AMD EPYC), summing to 80 s.", "PBE+D3 single point, 2 runs (16 atoms, 288 k-points, spin-polarised, light settings): 5 to 7 s each on 16 vCPUs (AMD EPYC).", "PBE+D3 relaxation (8 atoms, 600 k-points, 11 steps): 15 s on 4 vCPUs (AMD EPYC).", "PBE+D3 single point with band energies, 3 runs (8 atoms, 756 k-points): from 5 s (bands at 14 k-points) to 12 s (bands at 550 k-points) on 4 vCPUs (AMD EPYC), summing to 23 s.", "PBE+D3 single point with band energies (8 atoms, 756 k-points, bands at 1,797 k-points): 13 s on 16 vCPUs (Intel Xeon).", "s-dftd3, D3 dispersion energies at several volumes (8 atoms): 1 s on 4 vCPUs (Intel Xeon).", "Together these used 15 vCPU-minutes."]}}